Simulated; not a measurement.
{"material": "amorphous Ta₀.₆Si₀.₄O₁.₆₇N₀.₄₂ on GaN", "family": "amorphous insulators on GaN and silicon carbide", "design": {"channel": "GaN", "host": "Ta", "guest": "Si", "share": 0.4, "nitrogen": 0.2}, "what": "one cell of amorphous Ta₀.₆Si₀.₄O₁.₆₇N₀.₄₂", "formula": "Ta21N15O58Si14", "method": "Quenched from the melt with the learned potential PET-MAD, which also gave the vibrations, and relaxed with its cell in r²SCAN (our DFT code). The gap with vibrations is from one snapshot, so its difference from the gap at rest is noisy. A gap is at Γ. It passes over one filled level for every 20 anions, and up to as many empty ones that are spread over fewer than ten atoms. The optical permittivity is from r²SCAN in VASP.", "check_against_measurements": {"summary": "Barriers for holes were compared with 18 photoemission values from three groups, mostly of simple oxides on GaN. A change of insulator within one group's values was 0.63 eV off, against 1.03 eV for predicting no change, but among the metal oxides alone it was hardly better than predicting no change. Barriers for electrons failed the same check (1.6 eV off, no better than no change), and oxynitrides, the interface's own dipole and the other properties are unchecked.", "properties": {"barrier for holes": {"bar": "missed, with an error in a change of 0.63 eV, where 0.5 was allowed and predicting no change gives 1.03", "least_change_taken_as_resolved": "0.65 eV"}}, "failed": {"barrier for electrons": "an error in a change of 1.63 eV, against a bar of 0.50 and 1.60 for predicting no change"}}, "caveats": ["The hybrid's gaps of these glasses can miss those of real films by about 2 eV either way. Silica's is 9.9 eV against a measured 8.9 (Afanas'ev and Stesmans, 2000), and MgO's barriers on GaN are 2.3 eV for holes and 0.1 for electrons, against a measured 1.2 and 2.8 (Supardan and colleagues, 2019)."], "caution": "Some of these results are doubtful; see the notes after them.", "quench_ps": 13.8, "partly_crystallised": false, "density_g_cm3": 5.436, "optical_permittivity_zz": 3.753, "gap_ev": {"r2scan": 3.324, "hse06": 4.239, "dielectric_dependent_pbe0": 5.139, "dielectric_dependent_pbe0_with_vibrations": 4.999}, "cations": {"Si": {"anions_around": 4.0, "median_bond_angstrom": 1.625}, "Ta": {"anions_around": 5.286, "median_bond_angstrom": 1.951}}, "largest_force_left_ev_angstrom": 0.032, "structure_from_learned_potential": {"lattice_angstrom": [[11.812, 0.0, 0.0], [0.0, 11.812, 0.0], [0.0, 0.0, 11.812]], "sites_fractional": [["O", 0.4318, 0.63, 0.955], ["O", 0.813, 0.7268, 0.1643], ["O", 0.981, 0.7887, 0.2918], ["O", 0.9967, 0.2977, 0.5527], ["N", 0.1887, 0.6271, 0.4895], ["O", 0.8945, 0.1014, 0.0817], ["O", 0.7285, 0.382, 0.1818], ["Ta", 0.2556, 0.7077, 0.3713], ["Ta", 0.8288, 0.5751, 0.7392], ["O", 0.7592, 0.1647, 0.2578], ["Ta", 0.1666, 0.9849, 0.0325], ["O", 0.1799, 0.3534, 0.9075], ["N", 0.9048, 0.3076, 0.2988], ["Ta", 0.4853, 0.424, 0.6699], ["Ta", 0.2189, 0.4001, 0.75], ["O", 0.2798, 0.5339, 0.8182], ["Si", 0.3047, 0.6303, 0.9074], ["O", 0.0257, 0.6942, 0.1003], ["N", 0.8516, 0.4135, 0.7095], ["O", 0.282, 0.2376, 0.2991], ["Si", 0.1049, 0.223, 0.591], ["Si", 0.5245, 0.9602, 0.231], ["Ta", 0.4946, 0.5488, 0.3919], ["O", 0.7981, 0.1179, 0.8698], ["N", 0.081, 0.2352, 0.1852], ["N", 0.9317, 0.3052, 0.9304], ["Ta", 0.2142, 0.4722, 0.4998], ["O", 0.5286, 0.0705, 0.5821], ["O", 0.4099, 0.6976, 0.3984], ["N", 0.6054, 0.4278, 0.3471], ["Si", 0.939, 0.6887, 0.2058], ["O", 0.6632, 0.9907, 0.7393], ["O", 0.456, 0.9248, 0.7374], ["O", 0.0788, 0.0913, 0.5704], ["Ta", 0.7331, 0.3214, 0.3452], ["N", 0.2652, 0.0552, 0.4276], ["Si", 0.8691, 0.3244, 0.596], ["N", 0.2084, 0.0333, 0.1934], ["O", 0.2085, 0.6564, 0.2252], ["Si", 0.2166, 0.1805, 0.1926], ["N", 0.9097, 0.0191, 0.3287], ["O", 0.1543, 0.2479, 0.715], ["O", 0.1219, 0.4629, 0.6454], ["Ta", 0.0185, 0.4133, 0.2529], ["Ta", 0.809, 0.0443, 0.6995], ["Si", 0.4527, 0.1956, 0.1079], ["Si", 0.2742, 0.9688, 0.3094], ["O", 0.2929, 0.749, 0.8361], ["O", 0.9092, 0.959, 0.7911], ["O", 0.5635, 0.2926, 0.6195], ["Ta", 0.6831, 0.7677, 0.0773], ["N", 0.8335, 0.2029, 0.6718], ["Ta", 0.5854, 0.5889, 0.9221], ["Ta", 0.9274, 0.1529, 0.2306], ["O", 0.0194, 0.9315, 0.9967], ["O", 0.6632, 0.3121, 0.8597], ["O", 0.8105, 0.8267, 0.4171], ["O", 0.3522, 0.4742, 0.4119], ["O", 0.5524, 0.4321, 0.996], ["O", 0.7978, 0.371, 0.489], ["O", 0.7633, 0.6686, 0.6145], ["O", 0.2671, 0.9823, 0.9042], ["Ta", 0.307, 0.8925, 0.7791], ["Si", 0.9334, 0.8828, 0.3788], ["O", 0.1211, 0.4279, 0.3709], ["O", 0.5006, 0.0781, 0.1609], ["O", 0.7459, 0.5681, 0.8742], ["O", 0.9451, 0.5615, 0.2601], ["O", 0.1163, 0.1331, 0.992], ["O", 0.4758, 0.5552, 0.228], ["O", 0.5726, 0.8581, 0.1447], ["Si", 0.5446, 0.1954, 0.5242], ["Ta", 0.8162, 0.2853, 0.8244], ["O", 0.5453, 0.5371, 0.7765], ["O", 0.4254, 0.2224, 0.4634], ["O", 0.6267, 0.7483, 0.9286], ["O", 0.3993, 0.9235, 0.2736], ["O", 0.7756, 0.8946, 0.0085], ["O", 0.0601, 0.4315, 0.0991], ["O", 0.7848, 0.0071, 0.5454], ["Ta", 0.0717, 0.296, 0.004], ["O", 0.203, 0.8312, 0.0801], ["N", 0.6224, 0.9657, 0.3336], ["Ta", 0.581, 0.4436, 0.1763], ["N", 0.2056, 0.8614, 0.3775], ["Ta", 0.8782, 0.998, 0.9555], ["O", 0.0081, 0.8871, 0.493], ["O", 0.4429, 0.342, 0.817], ["O", 0.2053, 0.264, 0.5023], ["O", 0.3149, 0.2029, 0.094], ["O", 0.5286, 0.5235, 0.5534], ["Ta", 0.1533, 0.9558, 0.5178], ["Si", 0.1623, 0.7022, 0.1038], ["Ta", 0.7363, 0.0544, 0.3877], ["Si", 0.5364, 0.3194, 0.9123], ["O", 0.6379, 0.6072, 0.0888], ["Si", 0.5593, 0.9608, 0.6554], ["N", 0.6568, 0.1943, 0.4355], ["O", 0.591, 0.8508, 0.5784], ["O", 0.6293, 0.6652, 0.4035], ["O", 0.496, 0.3063, 0.1763], ["O", 0.2126, 0.6234, 0.0056], ["O", 0.9574, 0.6357, 0.7731], ["Si", 0.298, 0.1936, 0.4267], ["O", 0.508, 0.2065, 0.9826], ["Ta", 0.6969, 0.7577, 0.5024], ["N", 0.2182, 0.9014, 0.6517], ["N", 0.3318, 0.412, 0.6279]]}, "structure_after_r2scan": {"lattice_angstrom": [[11.781, 0.154, -0.229], [0.154, 11.672, 0.28], [-0.229, 0.28, 11.857]], "sites_fractional": [["O", 0.4297, 0.6325, 0.9507], ["O", 0.8123, 0.7266, 0.1619], ["O", 0.9832, 0.7794, 0.2956], ["O", 0.0051, 0.303, 0.5668], ["N", 0.1837, 0.6285, 0.4931], ["O", 0.8842, 0.1031, 0.0834], ["O", 0.7207, 0.3765, 0.1799], ["Ta", 0.2576, 0.7029, 0.3752], ["Ta", 0.8188, 0.5837, 0.7259], ["O", 0.7585, 0.1591, 0.2621], ["Ta", 0.1671, 0.9857, 0.0346], ["O", 0.1705, 0.3514, 0.9019], ["N", 0.9052, 0.3032, 0.2969], ["Ta", 0.498, 0.4228, 0.6649], ["Ta", 0.2436, 0.3877, 0.7563], ["O", 0.2772, 0.5296, 0.8229], ["Si", 0.2985, 0.6279, 0.9083], ["O", 0.0276, 0.6965, 0.1021], ["N", 0.8395, 0.4174, 0.7012], ["O", 0.2766, 0.2404, 0.2944], ["Si", 0.1177, 0.2221, 0.594], ["Si", 0.5281, 0.9557, 0.2432], ["Ta", 0.4962, 0.5561, 0.3854], ["O", 0.7916, 0.12, 0.868], ["N", 0.0762, 0.234, 0.182], ["N", 0.9187, 0.3107, 0.9284], ["Ta", 0.2171, 0.4724, 0.5014], ["O", 0.5208, 0.0672, 0.5831], ["O", 0.4131, 0.7041, 0.4097], ["N", 0.6061, 0.4287, 0.3432], ["Si", 0.941, 0.6873, 0.2043], ["O", 0.6679, 0.9856, 0.7372], ["O", 0.4616, 0.9195, 0.75], ["O", 0.0844, 0.0937, 0.5633], ["Ta", 0.733, 0.3167, 0.345], ["N", 0.2703, 0.0538, 0.4262], ["Si", 0.8737, 0.3262, 0.5975], ["N", 0.2109, 0.0321, 0.1934], ["O", 0.2115, 0.6513, 0.2303], ["Si", 0.2146, 0.1799, 0.1895], ["N", 0.9171, 0.0146, 0.3313], ["O", 0.1829, 0.2347, 0.7143], ["O", 0.1396, 0.4516, 0.6479], ["Ta", 0.02, 0.4083, 0.25], ["Ta", 0.8117, 0.0438, 0.7044], ["Si", 0.4514, 0.1992, 0.1143], ["Si", 0.2785, 0.9663, 0.313], ["O", 0.276, 0.7502, 0.8379], ["O", 0.9137, 0.9603, 0.8041], ["O", 0.5681, 0.2827, 0.6196], ["Ta", 0.6769, 0.7701, 0.0766], ["N", 0.8379, 0.2048, 0.6752], ["Ta", 0.5833, 0.5927, 0.9162], ["Ta", 0.9267, 0.1508, 0.2298], ["O", 0.0174, 0.9337, 0.0109], ["O", 0.6458, 0.3149, 0.8457], ["O", 0.8166, 0.8327, 0.4177], ["O", 0.3494, 0.4908, 0.4053], ["O", 0.5499, 0.4327, 0.9905], ["O", 0.8031, 0.366, 0.4825], ["O", 0.753, 0.6815, 0.5991], ["O", 0.2625, 0.9871, 0.9063], ["Ta", 0.3106, 0.8959, 0.7886], ["Si", 0.9421, 0.874, 0.3817], ["O", 0.1232, 0.4277, 0.3688], ["O", 0.5049, 0.0827, 0.1791], ["O", 0.7397, 0.5771, 0.8619], ["O", 0.9428, 0.5561, 0.2563], ["O", 0.1089, 0.1371, 0.9939], ["O", 0.4741, 0.567, 0.2234], ["O", 0.574, 0.8617, 0.1516], ["Si", 0.5465, 0.1915, 0.5224], ["Ta", 0.8043, 0.2897, 0.8191], ["O", 0.536, 0.5383, 0.7743], ["O", 0.4287, 0.2275, 0.4541], ["O", 0.6174, 0.7548, 0.9282], ["O", 0.4037, 0.9187, 0.281], ["O", 0.7677, 0.8964, 0.0097], ["O", 0.0548, 0.4351, 0.0945], ["O", 0.7958, 0.0063, 0.5507], ["Ta", 0.0631, 0.3024, 0.001], ["O", 0.2085, 0.828, 0.081], ["N", 0.6273, 0.9466, 0.3518], ["Ta", 0.5762, 0.4487, 0.1727], ["N", 0.2075, 0.86, 0.3784], ["Ta", 0.8734, 0.999, 0.9624], ["O", 0.0195, 0.8754, 0.4966], ["O", 0.4252, 0.3391, 0.8169], ["O", 0.2125, 0.2641, 0.5016], ["O", 0.3127, 0.2035, 0.0938], ["O", 0.5419, 0.5177, 0.5461], ["Ta", 0.1579, 0.9558, 0.5167], ["Si", 0.1655, 0.6985, 0.1057], ["Ta", 0.744, 0.0454, 0.3919], ["Si", 0.5274, 0.3208, 0.9119], ["O", 0.6381, 0.6031, 0.0844], ["Si", 0.5567, 0.9551, 0.6607], ["N", 0.6588, 0.1852, 0.4356], ["O", 0.5816, 0.8494, 0.5809], ["O", 0.6267, 0.6738, 0.3893], ["O", 0.4864, 0.3143, 0.1758], ["O", 0.2149, 0.618, 0.0116], ["O", 0.9502, 0.6369, 0.7583], ["Si", 0.3003, 0.1941, 0.4232], ["O", 0.5075, 0.2079, 0.9909], ["Ta", 0.683, 0.7774, 0.4825], ["N", 0.2286, 0.9116, 0.6549], ["N", 0.3451, 0.4192, 0.6212]]}, "notes_on_the_results": {"known_limit": "Against 12 measured cases on GaN and SiC, ten of this method's conduction edges were within about 0.8 eV, as often high as low. MgO's was about 3 eV too low, and that of an oxide of Al and Ti 1.5 eV too high. So a change in the barrier for electrons between insulators was no better than predicting none. "}, "run_times": ["r²SCAN and HSE06 on the channel's crystal in our DFT code (4 atoms): 11 s on 16 vCPUs (Intel Xeon).", "melt, quench and vibrations of the glass with PET-MAD, 6 runs (108 atoms): 2,332 to 2,418 s each on 4 vCPUs (AMD EPYC).", "r²SCAN relaxation of the glass in our DFT code, 6 runs (108 atoms): 131 to 541 s each on 16 vCPUs (AMD EPYC).", "levels of the glass in our DFT code, once with HSE06 and twice with dielectric-dependent PBE0, 6 runs (108 atoms): 228 to 538 s each on 16 vCPUs (AMD EPYC, Intel Xeon).", "melt and quench of the insulator on the channel with PET-MAD, 10 runs (284 atoms): 704 to 1,969 s each on 16 vCPUs (AMD EPYC, Intel Xeon).", "r²SCAN relaxation of the stack in our DFT code, 10 runs (374 atoms): 364 to 1,286 s each on 16 vCPUs (AMD EPYC, Intel Xeon)."]}